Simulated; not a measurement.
{"property": "adsorption energy", "adsorbate": "Si(OEt)4", "adsorbate_name": "tetraethoxysilane", "adsorbate_formula": "C8H20O4Si", "surface": "bare anatase TiO₂(101)", "series": ["Adsorption of the compounds SiX4 on bare anatase TiO₂(101), changing the ligands", "Adsorption of Si(OEt)4 on bare oxides, changing the oxide"], "definition": "The energy of the slab with one adsorbate, less those of the relaxed clean slab and the free adsorbate, so that a negative one means binding. It has no zero-point, thermal or spin–orbit term.", "method": "Plane-wave PAW DFT, with a dipole correction and Gaussian smearing of 0.01 eV, extrapolated to none. r²SCAN+rVV10 relaxed the slabs at a cutoff of 570 eV with the Γ point. rev-vdW-DF2, RPBE-D3, HSE06-D3 and ωB97M-V are self-consistent single points on those structures, at 510 eV (570 for ωB97M-V). D3 is the dftd3 library's, with zero damping for RPBE and Becke–Johnson damping for HSE06. The free adsorbate is in a box, at Γ, relaxed from a conformer that the learned potential OrbMol chose. The DFT code's cutoffs are the middle of a smooth edge, and its single points have its search for lower electronic states. The slab's runs have no spin, and that with the adsorbate was tested for a magnetic state.", "slab": "The slab was cut from the bulk crystal, with 4 corrugated layers, of which the lowest is held. Its back is bare and relaxed. Its pattern was then repeated in a wider cell. Its cell has 160 O and 80 Ti, and one adsorbate on one side, which is 0.52 per nm².", "search": "The learned potential PET-MAD with D3 and another learned potential proposed poses from 240 starts and 48 further moves. DFT took a few steps in 13 trials, and went on to relax 5. The search was for the whole molecule, and didn't look for its reactions, whose products may lie much lower. Starts were put in contact, so a barrier may lie between the gas and a structure here.", "known_errors": "Against 25 measured energies of small molecules on bare MgO, TiO₂ and ZnO, r²SCAN+rVV10 passed our check. It missed them by 0.12 eV on average (20% of their mean), always binding too strongly, and changes between like cases by 0.08 eV (23%). The other methods' errors in the energies were 9% in rev-vdW-DF2, 17% in RPBE-D3, 24% in HSE06-D3 and 19% in ωB97M-V. None of those adsorbates had Si, so this case counts as unchecked. In 76 adsorptions of molecules on silicon and, less often, its oxide and nitride, mostly weak ones, the mean differences from our values corrected to CCSD(T) were 8% (0.05 eV) for r²SCAN+rVV10, 10% for rev-vdW-DF2, 12% for ωB97M-V, 15% for RPBE-D3 and 17% for HSE06-D3. In 70 random cases, two searches that were at least as thorough as this one differed by over 0.05 eV in five (by up to 1.2 eV, or about 50%), and in a sixth only one of them found a minimum with the molecule whole. So a lower structure is missed in a few per cent or more. In 25 cases, 1.3 to 2 times the area moved the energy by 0.02 eV on average (1%), and 0.19 at most. In 27 cases on nine crystalline faces, a slab half as thick again moved it by 0.01 eV on average (1%) and 0.08 at most, but on rutile TiO₂(110) the thickness moved it by up to 0.3 eV (12%).", "adsorption_energy_eV": {"r²SCAN+rVV10": -1.75, "rev-vdW-DF2": -1.44, "RPBE-D3": -1.53, "HSE06-D3": -1.89, "ωB97M-V": -1.87}, "agreement": "The 5 functionals agree on the sign. They span 0.45 eV, or 26% of r²SCAN+rVV10's value.", "lower_product_from_another_start": {"about": "So in r²SCAN+rVV10 the whole adsorbate is at best metastable. The barrier to this wasn't calculated and may be high, and other products may lie lower.", "binding": "It is split into C6H15O3Si (bonded to the surface's O and Ti) and C2H5O (bonded to the surface's Ti). Within the adsorbate 1 Si–O bond opened.", "energy_from_the_same_zero_eV": {"r²SCAN+rVV10": -2.26, "rev-vdW-DF2": -1.88, "RPBE-D3": -1.97, "HSE06-D3": -2.44, "ωB97M-V": -2.34}}, "log10_of_the_desorption_rate_per_s": {"about": "Only an estimate, which takes the binding energy for the barrier. Its prefactor of 1e16 per second is assumed, and could be off by two or three powers of ten. Each 0.1 eV of error in the energy is about another, and r²SCAN+rVV10 mostly binds too strongly, so the true rate is probably higher, and may lie outside the range. A reaction may come first.", "150 °C": {"r²SCAN+rVV10": -5, "range_over_the_functionals": [-7, -1]}, "300 °C": {"r²SCAN+rVV10": 1, "range_over_the_functionals": [-1, 3]}}, "in_r²SCAN+rVV10": {"geometry": {"about": "A bond here is a distance within 0.4 Å of the sum of two covalent radii, or 0.3 Å with H.", "binding": "2 of its O are each bonded to 1 Ti of the surface.", "bonds_to_the_surface": {"adsorbate O (which had bonds to 1 C and 1 Si) to surface Ti (which had bonds to 5 O)": {"ang": [2.31, 2.31], "bond_index_ICOBI": [0.21, 0.21]}}, "height_of_its_lowest_O_over_the_outermost_O_ang": 1.35, "its_most_changed_bonds_free_and_adsorbed_ang": {"C–O": [[1.427, 1.483], [1.427, 1.483], [1.427, 1.439], [1.427, 1.435]], "Si–O": [[1.625, 1.672], [1.625, 1.672], [1.625, 1.609], [1.625, 1.616]]}, "largest_move_in_the_slab_but_for_H_ang": {"O": 0.24}, "shortest_distance_to_its_periodic_images_ang": 6.56}, "parts_of_the_energy_eV": {"straining_the_slab": 0.38, "straining_the_adsorbate": 0.42, "joining_the_two_in_those_shapes": -2.55}, "rVV10's_term_within_the_whole_eV": -0.75, "bader_charges_e": {"net_on_the_adsorbate's_atoms": 0.09, "at_its_closest_bonds_before_and_after": {"adsorbate O (which had bonds to 1 C and 1 Si)": [-1.42, -1.39], "surface Ti (which had bonds to 5 O)": [2.3, 2.33]}}, "dipole_of_the_free_adsorbate_debye": 0.01, "shift_of_the_vacuum_level_on_adsorption_eV": -0.63, "other_relaxed_structures": [{"binding": "1 of its O is bonded to 1 Ti of the surface; its Si is bonded to 1 O of the surface.", "closest_bonds": ["adsorbate O (which had bonds to 1 C and 1 Si) to surface Ti (which had bonds to 5 O), 1.92 Å", "adsorbate Si (which had bonds to 4 O) to surface O (which had bonds to 2 Ti), 1.72 Å"], "energy_from_the_same_zero_eV": -1.26}], "structure": {"about": "In Å, from the slab's nearest atom, with z along the outward normal.", "cell_ang": [[15.273, 0.0, 0.0], [-6.36, 12.664, 0.0], [0.0, 0.0, 37.0]], "adsorbate": ["Si 0.92 -1.78 3.05", "C 3.33 0.88 4.72", "C 2.73 0.22 3.51", "O 1.81 -0.80 3.96", "H 3.87 0.16 5.34", "H 2.56 1.34 5.34", "H 4.04 1.66 4.41", "H 3.50 -0.25 2.89", "H 2.19 0.94 2.89", "C 3.97 -3.36 3.33", "C 2.60 -3.81 2.92", "O 1.89 -2.78 2.12", "H 4.45 -4.17 3.88", "H 4.60 -3.11 2.47", "H 3.92 -2.49 3.99", "H 2.62 -4.69 2.28", "H 1.98 -4.03 3.79", "C -1.34 -4.30 5.09", "C -0.82 -3.72 3.80", "O 0.11 -2.67 4.12", "H -0.52 -4.72 5.68", "H -1.84 -3.54 5.69", "H -2.06 -5.10 4.87", "H -0.33 -4.47 3.19", "H -1.64 -3.30 3.20", "C -0.95 1.10 3.33", "C -1.26 -0.31 2.92", "O -0.17 -0.91 2.12", "H -0.77 1.75 2.47", "H -1.80 1.50 3.88", "H -0.08 1.14 3.98", "H -1.42 -0.95 3.79", "H -2.14 -0.38 2.28"], "nearest_atoms_of_the_slab": ["Ti 0.00 0.00 0.00", "Ti 2.78 -2.52 0.00", "O 3.90 -1.30 0.79", "O 1.10 1.23 0.79", "O 1.83 -6.40 0.75", "O -3.76 -1.33 0.75", "O 3.86 -4.18 0.13", "O -1.76 0.90 0.13", "O -0.95 -3.85 0.71", "O 1.10 -1.59 -0.12", "O -1.73 3.72 0.77", "O 6.66 -3.87 0.77", "O 1.49 -3.98 -0.66", "O -1.32 -1.44 -0.66", "Ti 2.62 -5.52 -0.67", "Ti -2.96 -0.46 -0.67", "Ti -2.81 2.54 -0.12", "Ti 5.60 -5.06 -0.12", "Ti -0.16 -2.98 -0.73", "Ti 4.66 -0.47 -0.65", "Ti 1.85 2.07 -0.65", "O 3.52 1.09 -0.63", "Ti -2.03 -5.04 -0.14", "O 4.28 -6.51 -0.65", "O -4.12 1.10 -0.66", "O -0.98 -6.69 0.11", "O 3.10 3.44 0.11", "O 5.90 0.91 0.11"]}}, "orbital_levels_from_the_vacuum_eV": {"about": "A thin slab's edges differ from a thick crystal's, and may be those of either face. An empty level within 1.2 eV of the vacuum is left out.", "r²SCAN+rVV10": {"clean_slab_over_the_whole_zone": {"highest_filled": -7.74, "lowest_empty": -5.0}, "free_adsorbate": {"highest_filled": -6.66}, "with_the_adsorbate_on_the_mesh": {"highest_filled": -6.98, "lowest_empty": -4.37, "shares_of_those_on_the_adsorbate": [0.93, 0.0]}}, "HSE06": {"clean_slab_over_the_whole_zone": {"highest_filled": -8.47, "lowest_empty": -4.59}, "free_adsorbate": {"highest_filled": -7.52}, "with_the_adsorbate_on_the_mesh": {"highest_filled": -7.8, "lowest_empty": -3.97, "shares_of_those_on_the_adsorbate": [0.85, 0.0]}}}, "runs_below": "They are those on the slab with its adsorbate, and any that ran out of memory. The references' had like inputs, and are left out with their warnings. The first steps were stopped after six on purpose, which the DFT code can call a failure.", "run_times": ["run in the DFT code that needed more memory, 11 runs: 47 to 563 s each on 8 vCPUs (AMD EPYC).", "relaxations with a learned potential, and not DFT (273 atoms): 53 s on one shared H100.", "search for poses with the learned potential PET-MAD-S 1.6.0 and D3 (273 atoms): 6,699 s on 16 vCPUs (AMD EPYC).", "r²SCAN+rVV10 first steps from several poses in the DFT code, 4 runs (273 atoms): 457 to 980 s each on 16 vCPUs (AMD EPYC).", "r²SCAN+rVV10 relaxation, 5 runs (273 atoms): 353 to 1,103 s each on 16 vCPUs (AMD EPYC, Intel Xeon).", "r²SCAN+rVV10 single point, 4 runs (273 atoms): 404 to 722 s each on 16 vCPUs (AMD EPYC).", "rev-vdW-DF2 and RPBE single points, 2 runs (273 atoms): 209 to 259 s each on 8 vCPUs (AMD EPYC).", "HSE06 single point, 2 runs (273 atoms): 36 to 38 s each on one H200.", "ωB97M-V single point, 2 runs (273 atoms): 77 to 95 s each on one H200."]}